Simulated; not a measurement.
{"material": "amorphous SiO₂/largely crystalline HfO₂ with an oxide layer of 75% Dy and 25% Al", "family": "dipole layers between amorphous silica and largely crystalline hafnia", "design": {"dopant": "Dy", "codopant": "Al", "share": 25}, "added_cations_1e14_per_cm2": {"Al": 1.81, "Dy": 5.44}, "method": "Learned potentials made this structure. NEP89 quenched the two films, and PET-MAD relaxed them, and then, with every mass set to 25 u, melted the middle of the stack at 5000 K, held it at 3200 K for 4.5 ps, cooled it to 1400 K in 9 ps and then to 100 K, and relaxed it. r²SCAN in our DFT code at 500 eV (PAW, Γ point, dipole correction) then relaxed it for up to 12 steps, towards 0.12 eV/Å. Atoms tagged 0 stayed where the potentials put them, and those tagged 2 moved as one body. The undoped stacks' and crystalline oxides' values were calculated beforehand in our DFT code, with the same PAW files. A threshold shift is the vacuum step of a blank, which is the same stack with a layer of HfO₂, less this stack's. The learned potential is poor for open 4f shells, so it melted Y in place of Dy, and only the DFT relaxation tells the two apart. There Dy is trivalent, with its 4f electrons held in the core, so their levels are left out of the gap.", "check_against_measurements": "This method missed its check: for six elements, differences between mean shifts were 0.32 V off, where 0.25 was allowed and predicting no change gives 0.44. That supports a large change's direction, and not its size. The other quantities are unchecked. Measured with Al alone, in other stacks: +40 mV for each 10¹⁴/cm² (Suarez-Segovia et al., IEEE Electron Device Letters), and +0.12 V for 0.56 nm of its oxide (Zheng et al., IEEE Transactions on Electron Devices, 2022). Measured with Dy alone, in other stacks: about −0.25 V from a 1 nm cap, of which an unknown share reached the interface (Van Elshocht et al., Journal of Vacuum Science and Technology B 27, 209, 2009).", "limits": "There is no silicon channel, gate metal or fixed charge, and the layer was put at the interface by hand. The potentials have no explicit long-range electrostatics. PET-MAD's energies favour large dipoles more than r²SCAN's do, so it probably exaggerates differences between layers. The slab's free faces can set its gap. The melt's height is fixed by an assumed volume for each oxide, which the added thickness mostly repeats.", "note": "This is one small glass. Its step scatters from glass to glass by 0.6 to 1.2 V, depending on the layer, so only the mean of many is a prediction. A state's shares are as our DFT code divides it among the atoms, and another division would give other shares.", "caution": "Some of these results are doubtful; see the notes after them.", "zero_of_the_shifts": "The blank only adds HfO₂ to HfO₂, which should shift nothing, yet its vacuum step lies 0.26 ± 0.05 V from that of the stack with no layer, for an unknown cause. So the zero of these shifts is unsure by about that much, and those from the blank were mostly more negative than the measured ones.", "threshold_shift_of_all_cells_V": {"mean": -0.287, "standard_error": 0.082, "cells": 128, "mean_from_the_stack_with_no_layer": -0.023}, "r2SCAN": {"vacuum_step_hafnia_less_silica_eV": -2.375, "slab_gap_eV": 3.257, "highest_filled_state_shares": {"Si": 0.03, "O": 0.95, "Hf": 0.0, "Al": 0.0, "Dy": 0.02}, "lowest_empty_state_shares": {"Si": 0.0, "O": 0.4, "Hf": 0.6, "Al": 0.0, "Dy": 0.0}, "threshold_shift_V": 0.509, "largest_force_left_eV_per_angstrom": 0.085, "dopants": {"Al": {"effective_coordination_number": 4.46, "oxygen_bond_angstrom": 1.828, "share_of_its_oxygens_on_Si": 0.44, "share_of_its_oxygens_on_Hf": 0.56}, "Dy": {"effective_coordination_number": 5.42, "oxygen_bond_angstrom": 2.268, "share_of_its_oxygens_on_Si": 0.56, "share_of_its_oxygens_on_Hf": 0.56}}, "Si_O_Si_bridges": 38, "oxygens_on_one_Si": 20, "O_O_bonds": 0}, "structure_from_the_learned_potentials": {"cell_angstrom": [10.5, 10.5, 29.0], "elements": "Si O O O O Si O Si O O O O O O O O Si O O O O Si Si O Si Si Si Si O O O O O O O O O Si O O O Si Si O O O Si O Si Si Si Si O O Si O O O O O O O Si Si O O Si Si O Si O O O O O O O Hf O O O O O O Hf Hf Hf Hf Hf Hf Hf O O Hf Hf Hf Hf Hf Hf Hf Hf Hf Hf O O O O O Hf O O O Hf O O Hf O O O O O O O O O O O O O Hf O O Hf O O O O O Hf O O O O O O O Al Al O O O Dy O O O O O Dy O Dy Dy O Dy Dy", "tags": "00000110011001011111111110001000100000011011111001110100100101001111111022111212111212111222212111111221221221112122111222122212221122221112211211111111111111111111", "positions_angstrom": [[9.438, 1.567, 7.361], [3.667, 6.087, 7.52], [10.252, 8.343, 5.74], [7.912, 2.169, 7.514], [0.241, 3.894, 8.642], [3.79, 6.927, 12.888], [2.044, 10.41, 9.61], [0.986, 3.529, 7.269], [6.335, 0.138, 7.275], [5.01, 4.006, 10.26], [6.683, 10.258, 11.925], [3.45, 8.221, 9.044], [4.907, 9.695, 5.384], [1.004, 1.951, 10.853], [9.073, 8.654, 8.24], [2.358, 4.132, 12.707], [1.539, 5.431, 12.146], [6.106, 2.126, 11.802], [1.193, 5.345, 10.57], [4.981, 8.53, 16.24], [3.782, 1.638, 10.831], [5.341, 5.519, 10.762], [7.516, 1.174, 11.915], [2.124, 6.945, 12.654], [10.282, 5.053, 9.744], [6.342, 1.71, 7.631], [2.511, 9.424, 8.454], [1.383, 8.343, 5.944], [0.189, 5.394, 13.044], [2.467, 2.821, 7.391], [5.47, 8.047, 7.324], [5.261, 2.635, 6.814], [2.291, 3.883, 15.377], [9.355, 0.16, 6.58], [1.267, 4.969, 6.595], [10.402, 2.577, 6.505], [9.43, 6.233, 8.98], [3.481, 10.419, 5.795], [10.253, 1.352, 8.755], [10.106, 10.373, 11.24], [5.414, 6.469, 9.436], [2.72, 5.62, 6.274], [4.447, 1.994, 15.274], [9.258, 4.654, 11.016], [5.859, 1.783, 9.181], [5.164, 3.486, 15.426], [2.035, 3.125, 13.96], [7.583, 8.795, 5.995], [6.082, 9.27, 6.46], [5.2, 2.444, 10.473], [3.378, 8.536, 16.525], [9.353, 7.777, 9.582], [2.229, 6.995, 5.51], [3.335, 2.026, 13.987], [9.071, 9.065, 6.651], [2.196, 9.582, 5.225], [2.443, 10.449, 12.13], [1.453, 8.596, 7.55], [3.56, 4.339, 5.607], [8.079, 8.067, 10.487], [3.37, 10.364, 7.436], [0.214, 7.927, 10.438], [4.518, 7.212, 8.333], [3.714, 2.834, 6.294], [8.509, 1.729, 10.714], [6.56, 5.786, 11.729], [2.27, 0.937, 10.844], [9.135, 5.194, 12.556], [4.019, 5.985, 11.586], [10.046, 1.204, 10.38], [3.782, 1.492, 16.631], [3.457, 1.497, 5.364], [0.255, 9.858, 21.748], [3.76, 2.085, 21.956], [7.435, 0.727, 17.624], [5.483, 0.694, 19.562], [2.093, 0.586, 19.268], [7.258, 0.612, 23.337], [3.224, 4.172, 17.77], [7.254, 9.858, 21.75], [2.825, 6.954, 16.725], [4.101, 6.46, 19.146], [2.023, 3.278, 20.07], [5.506, 7.019, 23.768], [7.261, 4.491, 19.578], [3.758, 0.611, 23.336], [9.002, 7.683, 14.781], [7.24, 10.197, 19.442], [1.991, 7.234, 18.729], [2.006, 8.45, 22.233], [9.007, 3.203, 22.252], [9.005, 4.577, 23.722], [2.008, 1.762, 23.772], [8.997, 7.572, 18.057], [5.507, 8.449, 22.232], [0.315, 10.053, 19.565], [3.837, 5.111, 15.98], [9.07, 1.952, 17.597], [5.588, 7.352, 18.154], [3.635, 4.581, 19.666], [3.886, 10.11, 19.717], [7.256, 5.869, 23.347], [3.756, 5.869, 23.347], [7.328, 6.374, 18.927], [9.006, 7.018, 23.768], [5.505, 9.823, 23.7], [4.07, 6.183, 14.293], [2.004, 4.577, 23.721], [5.508, 3.201, 22.253], [5.475, 3.728, 20.051], [7.678, 3.6, 17.865], [9.154, 8.933, 16.485], [0.256, 5.868, 23.346], [5.516, 8.66, 20.034], [3.754, 4.609, 21.768], [0.257, 0.612, 23.336], [9.055, 8.674, 19.885], [4.555, 8.36, 12.759], [2.257, 9.449, 15.884], [0.255, 4.61, 21.766], [5.506, 4.577, 23.721], [7.257, 4.611, 21.766], [1.944, 8.637, 20.176], [0.257, 2.087, 21.957], [9.009, 9.822, 23.701], [2.005, 7.018, 23.766], [8.723, 2.586, 15.726], [3.757, 7.333, 21.951], [0.256, 7.332, 21.949], [9.007, 8.448, 22.233], [10.47, 6.224, 18.574], [9.014, 3.719, 20.179], [2.008, 3.201, 22.253], [9.008, 1.761, 23.774], [7.256, 7.332, 21.95], [7.258, 2.087, 21.958], [7.098, 8.735, 17.961], [9.186, 0.756, 19.466], [0.345, 4.48, 19.623], [5.509, 1.762, 23.775], [2.008, 9.824, 23.701], [1.926, 5.764, 20.027], [7.403, 8.662, 14.324], [3.752, 9.857, 21.748], [8.514, 4.138, 13.637], [3.538, 8.817, 18.167], [0.449, 9.564, 16.218], [9.309, 2.557, 14.066], [5.454, 0.814, 14.722], [0.563, 2.475, 13.925], [0.111, 8.845, 14.459], [0.772, 8.927, 12.207], [8.628, 6.696, 13.014], [0.124, 3.248, 18.061], [8.308, 1.362, 13.295], [0.211, 0.704, 17.005], [0.554, 8.675, 17.989], [2.031, 2.185, 17.634], [5.618, 5.769, 16.849], [7.324, 4.43, 15.873], [6.918, 7.946, 12.143], [8.573, 6.361, 16.268], [6.765, 9.94, 15.961], [4.608, 0.172, 12.75]]}, "structure_after_r2SCAN": {"cell_angstrom": [10.5, 10.5, 29.0], "elements": "Si O O O O Si O Si O O O O O O O O Si O O O O Si Si O Si Si Si Si O O O O O O O O O Si O O O Si Si O O O Si O Si Si Si Si O O Si O O O O O O O Si Si O O Si Si O Si O O O O O O O Hf O O O O O O Hf Hf Hf Hf Hf Hf Hf O O Hf Hf Hf Hf Hf Hf Hf Hf Hf Hf O O O O O Hf O O O Hf O O Hf O O O O O O O O O O O O O Hf O O Hf O O O O O Hf O O O O O O O Al Al O O O Dy O O O O O Dy O Dy Dy O Dy Dy", "tags": "00000110011001011111111110001000100000011011111001110100100101001111111022111212111212111222212111111221221221112122111222122212221122221112211211111111111111111111", "positions_angstrom": [[9.438, 1.567, 7.361], [3.667, 6.087, 7.52], [10.252, 8.343, 5.74], [7.912, 2.169, 7.514], [0.241, 3.894, 8.642], [3.737, 6.956, 12.744], [2.014, 10.414, 9.596], [0.986, 3.529, 7.269], [6.335, 0.138, 7.275], [4.955, 4.007, 10.215], [6.629, 10.256, 11.798], [3.45, 8.221, 9.044], [4.907, 9.695, 5.384], [0.968, 1.978, 10.834], [9.073, 8.654, 8.24], [2.328, 4.132, 12.623], [1.509, 5.443, 12.101], [6.065, 2.132, 11.778], [1.164, 5.371, 10.533], [4.971, 8.608, 15.994], [3.756, 1.648, 10.779], [5.26, 5.516, 10.717], [7.466, 1.161, 11.853], [2.067, 6.954, 12.631], [10.271, 5.049, 9.712], [6.342, 1.71, 7.631], [2.511, 9.424, 8.454], [1.383, 8.343, 5.944], [0.159, 5.382, 13.002], [2.467, 2.821, 7.391], [5.47, 8.047, 7.324], [5.261, 2.635, 6.814], [2.255, 3.885, 15.266], [9.355, 0.16, 6.58], [1.267, 4.969, 6.595], [10.402, 2.577, 6.505], [9.43, 6.233, 8.98], [3.481, 10.419, 5.795], [10.253, 1.352, 8.755], [10.06, 10.392, 11.227], [5.446, 6.479, 9.418], [2.72, 5.62, 6.274], [4.429, 2.022, 15.148], [9.24, 4.621, 10.964], [5.865, 1.777, 9.18], [5.139, 3.519, 15.258], [1.999, 3.112, 13.86], [7.583, 8.795, 5.995], [6.082, 9.27, 6.46], [5.173, 2.453, 10.44], [3.37, 8.622, 16.287], [9.381, 7.776, 9.56], [2.229, 6.995, 5.51], [3.302, 2.031, 13.884], [9.071, 9.065, 6.651], [2.196, 9.582, 5.225], [2.408, 10.5, 12.093], [1.453, 8.596, 7.55], [3.56, 4.339, 5.607], [8.12, 8.04, 10.486], [3.37, 10.364, 7.436], [0.26, 7.954, 10.369], [4.518, 7.212, 8.333], [3.714, 2.834, 6.294], [8.48, 1.752, 10.692], [6.408, 5.776, 11.766], [2.236, 0.973, 10.8], [9.118, 5.174, 12.488], [3.885, 6.028, 11.42], [10.015, 1.222, 10.368], [3.797, 1.543, 16.527], [3.457, 1.497, 5.364], [0.229, 9.966, 21.499], [3.733, 2.192, 21.708], [7.419, 0.798, 17.444], [5.471, 0.787, 19.361], [2.086, 0.685, 19.076], [7.232, 0.719, 23.088], [3.212, 4.249, 17.569], [7.228, 9.965, 21.501], [2.829, 7.033, 16.495], [4.085, 6.557, 18.93], [1.999, 3.376, 19.822], [5.48, 7.126, 23.519], [7.222, 4.59, 19.345], [3.731, 0.718, 23.087], [8.977, 7.711, 14.62], [7.212, 10.268, 19.229], [1.973, 7.318, 18.492], [1.98, 8.557, 21.984], [8.98, 3.31, 22.004], [8.978, 4.684, 23.473], [1.981, 1.869, 23.523], [8.942, 7.627, 17.85], [5.48, 8.556, 21.984], [0.306, 10.159, 19.261], [3.826, 5.147, 15.791], [9.035, 2.045, 17.485], [5.546, 7.434, 17.895], [3.62, 4.691, 19.439], [3.877, 10.209, 19.469], [7.229, 5.976, 23.098], [3.729, 5.976, 23.098], [7.295, 6.467, 18.716], [8.979, 7.125, 23.519], [5.478, 9.93, 23.451], [4.098, 6.192, 14.112], [1.978, 4.684, 23.472], [5.481, 3.308, 22.004], [5.45, 3.821, 19.822], [7.626, 3.665, 17.662], [9.098, 9.009, 16.3], [0.23, 5.975, 23.097], [5.485, 8.752, 19.801], [3.728, 4.716, 21.519], [0.231, 0.719, 23.087], [9.031, 8.761, 19.641], [4.477, 8.395, 12.612], [2.239, 9.538, 15.666], [0.229, 4.717, 21.517], [5.48, 4.684, 23.472], [7.23, 4.718, 21.518], [1.907, 8.728, 19.921], [0.23, 2.194, 21.708], [8.983, 9.929, 23.452], [1.979, 7.125, 23.517], [8.709, 2.581, 15.599], [3.73, 7.44, 21.702], [0.229, 7.439, 21.7], [8.98, 8.555, 21.984], [10.437, 6.31, 18.36], [8.981, 3.808, 19.927], [1.982, 3.308, 22.004], [8.981, 1.868, 23.526], [7.23, 7.439, 21.701], [7.232, 2.194, 21.709], [7.045, 8.812, 17.739], [9.148, 0.844, 19.315], [0.317, 4.582, 19.383], [5.483, 1.869, 23.526], [1.981, 9.931, 23.452], [1.907, 5.856, 19.795], [7.394, 8.691, 14.141], [3.725, 9.964, 21.499], [8.481, 4.1, 13.533], [3.531, 8.897, 17.928], [0.424, 9.61, 16.044], [9.28, 2.522, 13.948], [5.438, 0.858, 14.585], [0.533, 2.443, 13.821], [0.093, 8.861, 14.327], [0.796, 8.963, 12.132], [8.574, 6.662, 12.919], [0.107, 3.357, 17.827], [8.248, 1.303, 13.253], [0.183, 0.71, 16.975], [0.547, 8.716, 17.731], [2.021, 2.288, 17.47], [5.6, 5.81, 16.651], [7.297, 4.453, 15.662], [6.847, 7.943, 12.047], [8.518, 6.408, 16.098], [6.799, 10.014, 15.759], [4.571, 0.191, 12.642]]}, "notes_on_the_results": {"known_limit": "Where our DFT code holds a lanthanide's 4f shell in the core, it uses pslibrary's PAW files with an added f projector. That projector was set by agreement with VASP, so a repeat in VASP isn't wholly independent. "}, "run_times": ["melt and quench of 2 cells with the learned potential PET-MAD, 64 runs (164 atoms): 2,226 to 5,604 s each on 4 vCPUs (AMD EPYC, Intel Xeon).", "r²SCAN relaxation in our DFT code, 128 runs (164 atoms): 126 to 999 s each on 16 vCPUs (AMD EPYC, Intel Xeon).", "HSE06 single point in our DFT code, 4 runs (164 atoms): 630 to 1,630 s each on 16 vCPUs (AMD EPYC, Intel Xeon)."]}